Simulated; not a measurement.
{"material": "amorphous Zr₆₃Si₂₃Ba₁₄ oxide", "family": "amorphous high-κ oxides", "design": {"base": "Zr", "second": "Ba", "second_percent": 14, "third": "Si", "third_percent": 23, "fourth": null, "fourth_percent": 0, "nitrogen": 0}, "nominal_atomic_percent": {"Ba": 4.9, "O": 65.03, "Si": 8.04, "Zr": 22.03}, "method": "One cell of this glass, which learned potentials quenched from the melt and DFT then relaxed. One cell's values scatter about the glass's. Springs kept the hot anions from pairing. So fast a quench leaves more disorder than a real glass has, and the composition may really crystallise or unmix. VASP then calculated the cells in r²SCAN+rVV10 at one k-point, without spin. A cell counts as relaxed if no force is over 0.15 eV/Å. A learned potential proposes how the ions follow a strain or a field, and directions in which it slides are pinned. That can leave one cell's modulus a fifth too high. The moduli are Voigt's averages, an upper bound. Neighbours are counted within 1.32 times the cation's usual distance to its three nearest anions, and their means are over the cations. The mean bond length averages each kind of bond's median. The formation energy is from the elements' crystals and molecules, whose runs had their own cutoff and k-meshes, with no correction. The electrons' responses are plain r²SCAN's. The spectrum is of independent electrons on a finer mesh, with the empty bands raised by HSE06's shift. Tauc's line is fitted where α is 30,000 to 200,000 per cm, and no gap is given where it ends well below the cells' lowest transitions. The index is at 633 nm, from ε∞ in a finite field, with that spectrum's dispersion.", "check_against_measurements": {"summary": "Against measurements on dense films and bulk glasses of oxides and oxynitrides, this method's mean error, and its root-mean-square error in a change, were: density 1% low and 5% (45 cases); Young's modulus 18% low and 21% (29 cases); index 1% high and 3% (34 cases); dielectric constant κ 3% low and 37% (76 cases); Tauc gap 13% low and 23% (31 cases, and 1 with no value). Over amorphous materials of all sorts, they were 1% high and 2% for 50 bond lengths, and 1% high and 13% for 53 coordination numbers. No formation energy or thermal conductivity was compared.", "properties": {"density": {"bar": "met", "least_change_taken_as_resolved": "12%"}, "Young's modulus": {"bar": "missed, with an error in a change of 21% (23% among films), against a bar of 11% and 64% for predicting no change", "least_change_taken_as_resolved": "26%"}, "refractive index": {"bar": "missed, with an error in a change of 4.1% among films, against a bar of 3.5% and 19% for predicting no change", "least_change_taken_as_resolved": "7%"}, "dielectric constant κ": {"bar": "missed, with an error in a change of 37% (45% among films), against a bar of 15% and 90% for predicting no change", "least_change_taken_as_resolved": "57%"}, "Tauc gap": {"bar": "missed, with an error in a change of 23%, against a bar of 9% and 39% for predicting no change", "least_change_taken_as_resolved": "26%"}, "mean bond length": {"bar": "missed, with an error in a change of 2.7% among films, against a bar of 2% and 22% for predicting no change", "least_change_taken_as_resolved": "4%"}, "mean coordination number": {"bar": "missed, with an error in a change of 13% (15% among films), against a bar of 10% and 69% for predicting no change", "least_change_taken_as_resolved": "17%"}}}, "known_limit": "In the comparison with measurements, five of nine films with much La or Zr had a calculated κ of 1.6 to 1.8 times the measured one, though two of LaLuO₃ had a third too little. So a rise in κ that comes from adding either may not be real.", "atoms_in_the_cell": {"Ba": 5, "O": 65, "Si": 8, "Zr": 22}, "density_g_per_cm3": 4.757, "youngs_modulus_gpa": 81.034, "mean_coordination": 5.971, "mean_bond_length_angstrom": 2.188, "formation_energy_ev_per_atom": -3.475, "static_dielectric_constant": 15.171, "refractive_index": 1.961, "tauc_gap_ev": 5.299, "bulk_modulus_gpa": 71.411, "shear_modulus_gpa": 30.909, "electronic_dielectric_constant": 3.739, "hse06_gap_between_levels_at_gamma_ev": 4.734, "failures": [], "structure_from_the_learned_potential": {"cubic_cell_side_angstrom": 11.179, "positions_angstrom": {"Ba": [[5.668, 8.21, 1.398], [11.121, 2.621, 10.732], [3.512, 3.259, 3.057], [6.831, 1.54, 1.438], [1.77, 9.838, 10.11]], "O": [[0.638, 10.65, 3.374], [3.243, 10.053, 4.39], [1.663, 6.905, 2.408], [1.917, 5.765, 6.974], [3.193, 3.118, 6.851], [6.44, 4.193, 4.192], [1.227, 5.868, 11.159], [0.167, 4.918, 8.957], [7.379, 10.46, 0.477], [3.467, 3.695, 9.573], [2.97, 0.849, 2.685], [7.497, 9.164, 8.02], [6.301, 4.226, 9.32], [3.708, 1.168, 5.373], [5.761, 2.023, 6.77], [11.009, 9.052, 1.061], [1.515, 10.244, 6.258], [3.279, 5.154, 1.261], [0.47, 5.467, 5.009], [2.66, 9.568, 1.554], [10.626, 11.113, 10.194], [0.873, 4.404, 2.252], [5.131, 10.085, 6.38], [3.147, 5.445, 4.644], [9.072, 2.402, 3.96], [2.017, 1.266, 10.436], [10.799, 7.426, 9.746], [4.769, 2.891, 0.533], [9.874, 1.044, 1.308], [9.194, 5.089, 3.666], [10.301, 9.845, 7.895], [9.043, 10.334, 2.793], [10.597, 3.319, 6.149], [7.901, 6.466, 9.402], [8.587, 3.06, 9.742], [10.68, 8.38, 4.017], [0.699, 2.127, 3.73], [10.998, 7.453, 7.118], [1.8, 7.794, 5.289], [7.556, 3.821, 6.94], [8.529, 1.582, 6.582], [4.11, 6.329, 9.539], [6.975, 6.63, 5.736], [8.027, 7.334, 2.422], [9.044, 6.021, 7.326], [8.761, 9.151, 10.157], [10.718, 0.6, 5.465], [10.685, 1.341, 7.992], [5.594, 6.263, 3.021], [4.145, 0.074, 0.252], [6.727, 9.413, 4.332], [5.329, 8.834, 9.986], [8.407, 0.401, 8.896], [5.728, 7.378, 7.845], [6.09, 1.041, 9.604], [7.925, 3.916, 1.362], [4.586, 7.764, 5.446], [3.743, 0.942, 8.159], [5.054, 10.489, 2.449], [6.258, 1.356, 4.067], [9.888, 5.262, 11.093], [8.845, 8.751, 5.812], [6.305, 5.671, 0.523], [3.343, 8.517, 8.248], [5.068, 5.058, 6.848]], "Si": [[3.623, 10.88, 1.739], [1.721, 5.59, 1.501], [4.135, 1.783, 6.848], [1.911, 6.175, 5.354], [9.981, 0.029, 8.713], [4.631, 7.783, 8.95], [11.072, 5.935, 10.246], [10.15, 1.747, 6.484]], "Zr": [[9.458, 10.268, 0.577], [3.274, 9.073, 6.229], [7.326, 2.25, 8.437], [3.443, 4.771, 7.889], [10.995, 9.012, 5.979], [5.202, 10.869, 4.436], [4.667, 4.744, 10.973], [6.915, 10.243, 9.699], [8.636, 8.64, 3.764], [7.436, 5.351, 2.656], [6.627, 8.596, 6.283], [3.854, 1.639, 10.117], [10.743, 3.981, 3.883], [10.832, 5.334, 7.064], [1.006, 8.767, 2.568], [5.19, 5.952, 4.902], [10.21, 0.848, 3.267], [7.282, 2.668, 5.212], [9.235, 7.952, 8.535], [1.832, 0.435, 4.63], [7.95, 4.787, 10.668], [6.982, 5.596, 7.694]]}}, "structure_relaxed_by_dft": {"cubic_cell_side_angstrom": 11.138, "positions_angstrom": {"Ba": [[5.639, 8.24, 1.43], [11.065, 2.613, 10.788], [3.652, 3.16, 3.065], [6.899, 1.544, 1.445], [1.727, 9.724, 10.134]], "O": [[0.546, 10.434, 3.628], [3.267, 10.062, 4.399], [1.634, 6.741, 2.463], [1.967, 5.9, 6.775], [3.137, 3.176, 6.786], [6.314, 4.153, 4.126], [1.295, 5.908, 11.104], [0.425, 5.0, 8.799], [7.35, 10.395, 0.514], [3.497, 3.663, 9.502], [2.767, 0.802, 2.625], [7.476, 9.144, 8.012], [6.314, 4.217, 9.303], [3.707, 1.239, 5.3], [5.723, 2.084, 6.746], [11.016, 8.984, 1.165], [1.534, 10.24, 6.281], [3.248, 5.004, 1.268], [0.488, 5.436, 4.875], [2.678, 9.416, 1.664], [10.583, 11.049, 10.218], [0.756, 4.305, 2.137], [5.099, 10.067, 6.388], [3.164, 5.407, 4.483], [9.006, 2.337, 3.951], [1.959, 1.281, 10.345], [10.856, 7.455, 9.636], [4.786, 2.815, 0.521], [9.83, 0.973, 1.373], [9.066, 5.016, 3.789], [10.258, 9.858, 7.88], [8.971, 10.205, 2.833], [10.562, 3.331, 6.117], [7.868, 6.478, 9.367], [8.58, 3.046, 9.713], [10.548, 8.203, 4.032], [0.63, 2.052, 3.727], [10.981, 7.531, 6.97], [1.828, 7.829, 5.003], [7.532, 3.853, 6.904], [8.477, 1.613, 6.612], [4.086, 6.302, 9.525], [6.979, 6.629, 5.709], [8.037, 7.256, 2.318], [9.069, 6.042, 7.332], [8.746, 9.086, 10.143], [10.638, 0.593, 5.536], [10.643, 1.392, 8.035], [5.609, 6.327, 3.032], [3.973, 11.115, 0.202], [6.647, 9.331, 4.291], [5.307, 8.79, 9.989], [8.37, 0.42, 8.923], [5.701, 7.375, 7.823], [6.036, 1.016, 9.566], [8.041, 3.916, 1.349], [4.559, 7.732, 5.455], [3.686, 0.964, 8.07], [5.012, 10.592, 2.425], [6.262, 1.362, 4.072], [9.947, 5.235, 10.871], [8.768, 8.834, 5.812], [6.295, 5.586, 0.57], [3.321, 8.494, 8.237], [5.011, 5.079, 6.866]], "Si": [[3.537, 10.816, 1.733], [1.699, 5.477, 1.481], [4.095, 1.846, 6.792], [1.926, 6.2, 5.134], [9.947, 0.063, 8.738], [4.606, 7.757, 8.941], [0.023, 5.954, 10.105], [10.104, 1.785, 6.525]], "Zr": [[9.447, 10.14, 0.623], [3.239, 9.041, 6.219], [7.278, 2.258, 8.429], [3.345, 4.821, 7.861], [10.899, 9.145, 5.884], [5.206, 10.835, 4.433], [4.665, 4.675, 10.928], [6.888, 10.2, 9.695], [8.562, 8.495, 3.77], [7.398, 5.328, 2.629], [6.584, 8.591, 6.283], [3.807, 1.6, 10.041], [10.663, 3.917, 3.835], [10.871, 5.42, 6.945], [1.049, 8.612, 2.702], [5.164, 5.929, 4.887], [10.124, 0.748, 3.325], [7.27, 2.706, 5.19], [9.235, 7.966, 8.471], [1.826, 0.46, 4.634], [7.975, 4.793, 10.61], [6.969, 5.607, 7.672]]}}, "run_times": ["melt and quench on the learned potential PET-MAD-S 1.6 (with VASP's single points, to correct its pressure), 6 runs (100 atoms): 3,883 to 5,803 s each on 4 vCPUs (AMD EPYC, Intel Xeon).", "r²SCAN+rVV10 relaxation in VASP, 6 runs (100 atoms): 286 to 2,163 s each on 16 vCPUs (AMD EPYC, Intel Xeon).", "r²SCAN response to a field in VASP, 4 runs (100 atoms): 1,108 to 2,619 s each on 16 vCPUs (AMD EPYC, Intel Xeon).", "r²SCAN+rVV10 force constants in VASP, 4 runs (100 atoms): 503 to 1,012 s each on 16 vCPUs (AMD EPYC, Intel Xeon).", "r²SCAN+rVV10 elastic constants in VASP, 6 runs (100 atoms): 824 to 1,420 s each on 16 vCPUs (AMD EPYC, Intel Xeon).", "HSE06 levels in VASP, 4 runs (100 atoms): 339 to 445 s each on 16 vCPUs (AMD EPYC).", "r²SCAN optical spectrum in VASP, 4 runs (100 atoms): 784 to 2,139 s each on 16 vCPUs (AMD EPYC, Intel Xeon)."]}